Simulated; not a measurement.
{"formula": "Ba2Au4AlGe3", "space_group": "P-4m2", "property": "Bader charges", "method": {"name": "r²SCAN, with Bader's analysis of the density", "program": "our DFT code", "known_error": "In our tests on over 100 crystals, our DFT code's and VASP's mean charges of an element differed by 0.01 e in the median, and by about 0.3 e at most, in perchlorates, where our DFT code's match a calculation with all the electrons."}, "notes": ["Sites are numbered by element in the order of the structure's list, and are given only where an element's atoms differ by 0.05 e or more.", "A Bader charge is not an oxidation state: in a salt it's usually smaller, and in an alloy it also counts how the atoms share the space.", "Our own script averages the atoms' charges, and gives any maximum of the density on a bond between two like atoms of a non-metal or metalloid to those atoms.", "Electrons between the atoms, as in an electride, count as an atom's unless the density has a maximum there.", "The values leave out spin–orbit coupling."], "values": {"mean_charges_e": {"Ba": 1.3, "Au": -1.07, "Al": 1.46, "Ge": 0.07}, "charges_of_unlike_sites_e": {"Au1": -0.64, "Au2": -0.64, "Au3": -1.5, "Ge1": 0.11, "Ge2": 0.05}, "mean_basin_volumes_Å3": {"Ba": 25.1, "Au": 26.7, "Al": 11.1, "Ge": 19.4}}, "structure": {"cell": {"a": 4.578, "c": 10.799}, "sites": [["Ba", "2g", 0, 0.5, 0.2455], ["Au", "1a", 0, 0, 0], ["Au", "1b", 0.5, 0.5, 0], ["Au", "2g", 0, 0.5, 0.6221], ["Al", "1c", 0.5, 0.5, 0.5], ["Ge", "1d", 0, 0, 0.5], ["Ge", "2g", 0, 0.5, 0.8712]], "relaxed_in": "r²SCAN", "starting_structure": "a calculated one from the Alexandria database"}, "ground_state": {"method": "r²SCAN", "program": "our DFT code", "energy_above_hull_meV_per_atom": 44, "magnetic_order": "none"}, "run_times": {"this_property": ["Our DFT code, r²SCAN single point with Bader charges (10 atoms, 384 k-points): 36 s on 4 vCPUs (AMD EPYC)."]}}